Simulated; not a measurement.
{"formula": "Mg3HfIr4", "space_group": "P4/mmm", "property": "plasma frequency and Fermi velocity", "method": {"name": "r²SCAN", "program": "The DFT code and BoltzTraP2 26.3.1", "known_error": "In our tests on 28 metals, its plasma frequencies missed the measured ones by 13% in the median and were mostly too high, most of all in the magnets Fe and FeSn, at 1.7 and 2.6 times the measured."}, "notes": ["BoltzTraP2 interpolated the bands from 1024 irreducible k-points. The sums over the Fermi surface are at 300 K, without spin–orbit coupling. The plasma frequency is Drude's, unscreened. All electrons are taken to have one mean free path λ, which isn't calculated. Correlations that make electrons heavier are left out."], "values": {"plasma_frequency_eV": 6.26, "rms_fermi_velocity_1e5_m_per_s": 8.51, "resistivity_times_mean_free_path_1e-16_ohm_m2": 11.1, "lowest_plasma_frequency_eV": 6.2, "highest_plasma_frequency_eV": 6.4, "resistivity_times_mean_free_path_along_best_axis_1e-16_ohm_m2": 11.0, "resistivity_times_mean_free_path_along_worst_axis_1e-16_ohm_m2": 11.3}, "structure": {"cell": {"a": 4.428, "c": 6.261}, "sites": [["Mg", "1a", 0, 0, 0], ["Mg", "1b", 0, 0, 0.5], ["Mg", "1c", 0.5, 0.5, 0], ["Hf", "1d", 0.5, 0.5, 0.5], ["Ir", "4i", 0, 0.5, 0.2461]], "relaxed_in": "r²SCAN", "starting_structure": "a calculated one from the Alexandria database"}, "ground_state": {"method": "r²SCAN", "program": "dft", "energy_above_hull_meV_per_atom": 9, "magnetic_order": "none"}, "notes_on_the_results": {"notes": ["The plasma frequency is 6.20 eV in the ab plane and 6.40 along c, with a root mean square of 6.26. On their own k-mesh, these sums have 0.32 states per eV and atom at the Fermi level.", "The resistivity times λ is 11.0 × 10⁻¹⁶ Ω m² in the ab plane and 11.3 along c, with a harmonic mean of 11.1."]}, "run_times": {"this_property": ["r²SCAN single point with band energies, 2 runs (8 atoms, 392 k-points): 12 s (bands at 72 k-points) and 14 s (bands at 168 k-points) on 4 vCPUs (AMD EPYC).", "r²SCAN single point with band energies, 5 runs (8 atoms, 392 k-points): from 9 s (bands at 396 k-points) to 15 s (bands at 1,024 k-points) on 16 vCPUs (AMD EPYC), summing to 57 s.", "BoltzTraP2, band interpolation and Boltzmann transport, 4 runs (8 atoms, 6 bands): from 13 s (396 irreducible k-points) to 23 s (72 irreducible k-points) on 4 vCPUs (Intel Xeon), summing to 71 s.", "Together these used 22 vCPU-minutes."]}}